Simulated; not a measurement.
{"formula": "Y3Zn2In", "space_group": "P4/mmm", "property": "plasma frequency and Fermi velocity", "method": {"name": "r²SCAN", "program": "The DFT code and BoltzTraP2 26.3.1", "known_error": "In our tests on 28 metals, its plasma frequencies missed the measured ones by 13% in the median and were mostly too high, most of all in the magnets Fe and FeSn, at 1.7 and 2.6 times the measured."}, "notes": ["BoltzTraP2 interpolated the bands from 140 irreducible k-points. The sums over the Fermi surface are at 300 K, without spin–orbit coupling. The plasma frequency is Drude's, unscreened. All electrons are taken to have one mean free path λ, which isn't calculated. Correlations that make electrons heavier are left out.", "These are the figures of the magnetic order that is given, and can change much with that order."], "values": {"plasma_frequency_eV": 3.31, "rms_fermi_velocity_1e5_m_per_s": 3.94, "resistivity_times_mean_free_path_1e-16_ohm_m2": 20.2, "lowest_plasma_frequency_eV": 2.7, "highest_plasma_frequency_eV": 3.57, "resistivity_times_mean_free_path_along_best_axis_1e-16_ohm_m2": 17.9, "resistivity_times_mean_free_path_along_worst_axis_1e-16_ohm_m2": 27.3}, "structure": {"cell": {"a": 3.568, "c": 11.255}, "sites": [["Y", "1a", 0, 0, 0], ["Y", "2g", 0, 0, 0.3151], ["Zn", "2h", 0.5, 0.5, 0.153], ["In", "1d", 0.5, 0.5, 0.5]], "relaxed_in": "r²SCAN", "starting_structure": "a calculated one from the Alexandria database"}, "ground_state": {"method": "r²SCAN", "program": "dft", "energy_above_hull_meV_per_atom": 16, "magnetic_order": "antiferromagnetic"}, "notes_on_the_results": {"notes": ["The plasma frequency is 3.57 eV in the ab plane and 2.70 along c, with a root mean square of 3.31. On their own k-mesh, these sums have 0.64 states per eV and atom at the Fermi level.", "The resistivity times λ is 17.9 × 10⁻¹⁶ Ω m² in the ab plane and 27.3 along c, with a harmonic mean of 20.2.", "The remaining notes are on the crystal's structure and ground state.", "Each spin is spread over several atoms or lies between them. The spin density's absolute value adds up to 0.50 μB per formula unit, and the moments within atomic spheres, without their signs, to 0.21. The state that counts as parallel spins has a net moment of 0.30 μB per formula unit. DFT often gives a metal weak moments that the real one lacks, so this one's may not be real."]}, "run_times": {"this_property": ["r²SCAN single point with band energies, 3 runs (6 atoms, 588 k-points, spin-polarised): from 48 s (bands at 60 k-points) to 93 s (bands at 320 k-points) on 4 vCPUs (Intel Xeon), summing to 3.2 min.", "BoltzTraP2, band interpolation and Boltzmann transport, 2 runs (6 atoms, 14 bands): 11 s (60 irreducible k-points) and 13 s (140 irreducible k-points) on 4 vCPUs (AMD EPYC).", "Together these used 14 vCPU-minutes."]}}